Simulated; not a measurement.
{"formula": "YNi5P3", "space_group": "Cmcm", "property": "orbital make-up of the electronic states", "method": {"name": "r²SCAN, with Löwdin's projections of the states", "program": "our DFT code", "known_error": "In our tests on 61 crystals, our DFT code and VASP agreed within 0.05 eV on a centre and 1 point on a share nine times in ten, but another choice of orbitals often changes a share by 10 to 60% of itself, and typically moves a centre by 0.1 eV, or by 0.3 for an early metal's d and 0.7 for a metal's p."}, "notes": ["Our DFT code projects the states on free atoms' orbitals, made orthogonal by Löwdin's method, and our own script averages over energy, so counts and shares are approximate.", "A shell's centre is the mean energy of the middle 80% of its filled states, over all its element's atoms, and its marks are the means around their 10% and 90% points. Its count includes its share of the bonds, so a formally empty shell has one too.", "Energies are from the Fermi level, and states are counted down to −12 eV, or −17 for Y 4d and P 3p. A shell may have gaps between its marks, so its centre is a mean and needn't be a level. Weight in a distant band can pull a mark far out, and the centre too.", "Densities of states are of both spins, and are converged to about 5%, except beside narrow peaks and in dips. Those at the Fermi level are averaged over about 0.1 eV, so beside a steep edge they take in its tail.", "The rest of the states lies in shells that aren't named, such as most elements' outer s, or in no orbital, as between the atoms. Most metals' empty p shells aren't projected on, so their neighbours' counts and shares take in part of that weight.", "The d shell of Y is wide enough to take in part of the neighbours' states, so its weight in the filled states and at the Fermi level can be too high."], "values": {"filled_shells": {"Y 4d": {"electrons_per_atom": 2.2, "centre_eV": -3.3, "lower_mark_eV": null, "upper_mark_eV": -0.5}, "Ni 3d": {"electrons_per_atom": 8.8, "centre_eV": -2.58, "lower_mark_eV": -4.9, "upper_mark_eV": -1.1}, "P 3p": {"electrons_per_atom": 3.9, "centre_eV": -5.4, "lower_mark_eV": -7.5, "upper_mark_eV": -1.8}}, "states_at_the_fermi_level_per_eV_per_atom": 0.53, "mean_states_per_eV_per_atom_in_ranges_from_the_fermi_level": {"−1.5 to 0 eV": 0.7, "−0.3 to 0 eV": 0.52, "0 to 0.3 eV": 0.47, "0 to 1.5 eV": 0.39}, "shares_at_the_fermi_level_percent": {"Ni 3d": 61, "P 3p": 20, "Y 4d": 13, "the rest": 6}, "states_at_the_fermi_level_per_eV_per_atom_of_its_element": {"Y 4d": 0.6, "Ni 3d": 0.59, "P 3p": 0.32}}, "structure": {"cell": {"a": 3.544, "b": 11.535, "c": 11.329}, "sites": [["Y", "4c", 0, 0.16, 0.25], ["Ni", "4a", 0, 0, 0], ["Ni", "8f", 0, 0.2005, 0.5727], ["Ni", "8f", 0, 0.4508, 0.1453], ["P", "4c", 0, 0.8821, 0.25], ["P", "8f", 0, 0.3819, 0.542]], "relaxed_in": "r²SCAN", "starting_structure": "a calculated one from the Alexandria database"}, "ground_state": {"method": "r²SCAN", "program": "our DFT code", "energy_above_hull_meV_per_atom": 23, "magnetic_order": "none"}, "notes_on_the_results": {"notes": ["Part of Y 4d lies far down, among the s bands, which pull its lower mark down to −9.4 eV, so that isn't given as a value.", "Within 1.5 eV of the Fermi level the density of states, per eV and atom and averaged over about 0.1 eV, is highest (1.30) at the lower end of that range. Within 1.5 eV of the Fermi level it is lowest (0.23) at +0.95 eV."]}, "run_times": {"this_property": ["Our DFT code, r²SCAN single point with density of states (18 atoms, 484 k-points, 2,166-point k-mesh for the density of states): 66 s on 16 vCPUs (AMD EPYC)."]}}